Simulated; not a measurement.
{"formula": "YV2Ge2", "space_group": "I4/mmm", "property": "plasma frequency and Fermi velocity", "method": {"name": "r²SCAN", "program": "The DFT code and BoltzTraP2 26.3.1", "known_error": "In our tests on 28 metals, its plasma frequencies missed the measured ones by 13% in the median and were mostly too high, most of all in the magnets Fe and FeSn, at 1.7 and 2.6 times the measured."}, "notes": ["BoltzTraP2 interpolated the bands from 210 irreducible k-points. The sums over the Fermi surface are at 300 K, without spin–orbit coupling. The plasma frequency is Drude's, unscreened. All electrons are taken to have one mean free path λ, which isn't calculated. Correlations that make electrons heavier are left out.", "These are the figures of the magnetic order that is given, and can change much with that order."], "caution": "The crystal's structure or ground state is in some doubt; see the notes after the results.", "values": {"plasma_frequency_eV": 2.9, "rms_fermi_velocity_1e5_m_per_s": 3.68, "resistivity_times_mean_free_path_1e-16_ohm_m2": 22.7, "lowest_plasma_frequency_eV": 1.33, "highest_plasma_frequency_eV": 3.43, "resistivity_times_mean_free_path_along_best_axis_1e-16_ohm_m2": 16.8, "resistivity_times_mean_free_path_along_worst_axis_1e-16_ohm_m2": 75.8}, "structure": {"cell": {"a": 3.91, "c": 11.496}, "sites": [["Y", "2a", 0, 0, 0], ["V", "4d", 0, 0.5, 0.25], ["Ge", "4e", 0, 0, 0.3907]], "relaxed_in": "r²SCAN", "starting_structure": "a calculated one from the Alexandria database"}, "ground_state": {"method": "r²SCAN", "program": "dft", "energy_above_hull_meV_per_atom": 15, "magnetic_order": "antiferromagnetic"}, "notes_on_the_results": {"notes": ["The plasma frequency is 3.43 eV in the ab plane and 1.33 along c, with a root mean square of 2.90. On their own k-mesh, these sums have 0.42 states per eV and atom at the Fermi level.", "The resistivity times λ is 16.8 × 10⁻¹⁶ Ω m² in the ab plane and 75.8 along c, with a harmonic mean of 22.7.", "The remaining notes are on the crystal's structure and ground state.", "Only some starts reach its moments, and DFT often gives such a metal moments that the real one lacks, so this one's may not be real."]}, "run_times": {"this_property": ["r²SCAN single point with band energies (5 atoms, 972 k-points, bands at 87 k-points, spin-polarised): 31 s on 4 vCPUs (AMD EPYC).", "r²SCAN single point with band energies, 2 runs (5 atoms, 972 k-points, spin-polarised): 16 s (bands at 210 k-points) and 18 s (bands at 320 k-points) on 16 vCPUs (AMD EPYC).", "BoltzTraP2, band interpolation and Boltzmann transport, 2 runs (5 atoms, 10 bands): 6 s (87 irreducible k-points) and 7 s (210 irreducible k-points) on 4 vCPUs (AMD EPYC).", "Together these used 12 vCPU-minutes."]}}